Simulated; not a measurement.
{"formula": "K3V3O8", "space_group": "P-3m1", "property": "phonon spectrum", "method": {"name": "harmonic phonons by finite displacements in r²SCAN+U", "program": "Our DFT code for the forces and phonopy 4.13 for the dynamical matrices, with our own scripts for the force constants, their interpolation and the sums", "known_error": "In our tests of r²SCAN, 11 of 136 crystals with a measured structure had an imaginary mode, and in 7 crystals whose lowest mode was at 20i to 73i cm⁻¹, VASP's lay within 9 cm⁻¹ of it. Those tests had phonopy's usual interpolation, and not this one, which hasn't been tested against measurement. It's least sure for the softest sound waves, which it can make too stiff or too soft, above all in layers, chains or molecules."}, "notes": ["The force constants are from frozen waves at 6 distinct wavevectors, on a superlattice that is at least 11 Å across.", "Its magnetic state has less symmetry than its space group, as has any distortion that comes with it, which can split modes, and where it makes two kinds of one named point, the softer is listed.", "The LO–TO splitting is from Born charges and ε∞ found by perturbation theory in our DFT code with PBEsol+U, on the crystal as relaxed in PBEsol+U, with a U of 2.4 eV on V, so the longitudinal modes and the highest frequency are less sure than the rest.", "The optical frequencies at Γ are without the shift of the longitudinal modes.", "The zone's boundary is listed only where a wave doubles the cell.", "A negative frequency is an imaginary one.", "The remaining notes are on the crystal's structure and ground state.", "The measured crystal that matches it was made under high pressure, and may be only metastable at normal pressure.", "In our tests on oxides, the gap in r²SCAN with a U missed measured ones by 0.5 eV on average, and was about as often too wide as too narrow.", "r²SCAN+U can choose the wrong magnetic order, or give one to a crystal that really has none."], "caution": "Some of these results are doubtful; see the notes after them.", "structure": {"cell": {"a": 5.641, "c": 7.375}, "sites": [["K", "1a", 0, 0, 0], ["K", "2d", "1/3", "2/3", 0.3152], ["V", "1b", 0, 0, 0.5], ["V", "2d", "1/3", "2/3", 0.743], ["O", "2d", "1/3", "2/3", 0.9662], ["O", "6i", 0.1667, 0.8333, 0.6608]], "relaxed_in": "r²SCAN+U (U = 1 eV on V)", "starting_structure": "a measured one from the Crystallography Open Database"}, "values": {"has_imaginary_modes": true, "most_imaginary_frequency_cm-1": -19, "most_imaginary_at": "A", "highest_frequency_cm-1": 1005, "optical_frequencies_at_gamma_cm-1": [61, 62, 62, 62, 122, 127, 129, 129, 142, 144, 150, 171, 178, 178, 185, 186, 232, 235, 273, 275, 306, 342, 348, 350, 350, 387, 388, 393, 394, 397, 397, 682, 692, 750, 751, 825, 876, 937, 967], "highest_longitudinal_frequency_at_gamma_cm-1": 1000, "frequencies_at_zone_boundary_cm-1": {"A": [-19, -19, 43, 43, 83, 83, 96, 104, 107, 128, 150, 162, 163, 164, 164, 180, 180, 180, 180, 223, 232, 276, 278, 310, 337, 343, 348, 349, 384, 385, 389, 403, 403, 416, 682, 692, 751, 752, 862, 875, 970, 1005], "M": [38, 60, 67, 81, 101, 108, 111, 116, 122, 138, 156, 159, 162, 166, 175, 188, 201, 204, 228, 233, 255, 266, 290, 298, 301, 326, 350, 355, 357, 373, 389, 402, 422, 429, 662, 752, 774, 804, 838, 917, 936, 946], "L": [55, 68, 76, 96, 106, 115, 128, 130, 131, 146, 152, 155, 162, 163, 168, 170, 183, 207, 220, 232, 258, 266, 287, 297, 304, 322, 347, 358, 370, 379, 385, 393, 411, 418, 662, 752, 779, 813, 823, 906, 948, 955]}, "dispersion_cm-1": {"(ζ, 0, 0)": {"ζ = 0": [0, 0, 0, 61, 62, 62, 71, 121, 127, 129, 129, 142, 144, 150, 171, 178, 185, 186, 186, 232, 235, 274, 299, 306, 342, 348, 350, 387, 388, 390, 393, 394, 397, 398, 682, 692, 751, 825, 876, 879, 937, 967], "ζ = 1/4*": [40, 57, 65, 71, 83, 97, 112, 116, 116, 129, 137, 150, 155, 163, 175, 175, 183, 197, 199, 218, 246, 281, 287, 307, 330, 348, 350, 358, 372, 373, 392, 400, 408, 422, 675, 726, 750, 824, 847, 906, 935, 958], "ζ = 1/2": [38, 60, 67, 81, 101, 108, 111, 116, 122, 138, 156, 159, 162, 166, 175, 188, 201, 204, 228, 233, 255, 266, 290, 298, 301, 326, 350, 355, 357, 373, 389, 402, 422, 429, 662, 752, 774, 804, 838, 917, 936, 946]}, "(ζ, ζ, 0)": {"ζ = 0": [0, 0, 0, 61, 62, 62, 71, 121, 127, 129, 129, 142, 144, 150, 171, 178, 185, 186, 186, 232, 235, 273, 299, 306, 342, 348, 350, 387, 388, 391, 393, 394, 397, 398, 682, 692, 750, 825, 876, 880, 937, 967], "ζ = 1/3*": [-26, 60, 60, 103, 105, 113, 120, 121, 132, 145, 159, 159, 181, 182, 183, 189, 190, 191, 227, 229, 229, 247, 301, 302, 321, 335, 336, 359, 367, 367, 378, 412, 415, 415, 718, 722, 768, 817, 819, 921, 939, 939], "ζ = 1/2": [38, 60, 67, 81, 101, 108, 111, 116, 122, 138, 156, 159, 162, 166, 175, 188, 201, 204, 228, 233, 255, 266, 290, 298, 301, 326, 350, 355, 357, 373, 389, 402, 422, 429, 662, 752, 774, 804, 838, 917, 936, 946]}, "(0, 0, ζ)": {"ζ = 0": [0, 0, 0, 61, 62, 62, 62, 127, 129, 129, 132, 142, 144, 150, 178, 178, 184, 185, 186, 232, 235, 273, 275, 326, 342, 348, 350, 351, 387, 388, 394, 397, 397, 412, 682, 692, 750, 751, 858, 876, 967, 1000], "ζ = 1/4*": [27, 27, 29, 29, 61, 81, 81, 113, 115, 131, 144, 150, 156, 156, 176, 178, 178, 183, 184, 229, 232, 274, 276, 318, 340, 345, 349, 350, 385, 386, 391, 400, 400, 414, 682, 692, 750, 751, 860, 875, 968, 1003], "ζ = 1/2": [-19, -19, 43, 43, 83, 83, 96, 104, 107, 128, 150, 162, 163, 164, 164, 180, 180, 180, 180, 223, 232, 276, 278, 310, 337, 343, 348, 349, 384, 385, 389, 403, 403, 416, 682, 692, 751, 752, 862, 875, 970, 1005]}}, "density_of_states": {"bin_width_cm-1": 100, "percent_of_modes": [11, 32, 13, 19, 6, 0, 2, 5, 5, 6, 0], "percent_imaginary": 0.1}, "mean_frequency_cm-1": null, "zero_point_energy_meV_per_atom": null, "vibrational_entropy_J_per_K_mol_atoms": null, "isochoric_heat_capacity_J_per_K_mol_atoms": null}, "ground_state": {"method": "r²SCAN+U", "program": "our DFT code", "energy_above_hull_meV_per_atom": 0, "magnetic_order": "antiferromagnetic"}, "notes_on_the_results": {"notes": ["For the interpolation, each force constant, apart from the dipoles' part, which is summed by Ewald's method, is shared among its pair's periodic images, with weights that fall as the seventh power of their distance, and the shares are then adjusted to meet Born and Huang's conditions of rotational invariance and zero stress. That leaves the modes at the superlattice's own wavevectors as they were calculated.", "There are imaginary modes at 1 of the 6 wavevectors that were calculated. The lowest calculated mode is 19i cm⁻¹ at A. It has 55% of its kinetic energy on O and 41% on K, and moves the atoms mostly perpendicular to c. K moves furthest. So the crystal would probably distort at 0 K, unless zero-point motion prevents it. Heat can make such a structure stable, which harmonic phonons can't show.", "The sums over the modes don't count as values, since they need every mode to be real. With every imaginary mode taken as a real one of the same size, the sums over the zone give a mean frequency of 338 cm⁻¹, a zero-point energy of 62.9 meV per atom, and at 298 K an entropy of 23.6 and a heat capacity of 19.5 J/(K·mol of atoms). The lowest gap in the spectrum runs from 432 to 662 cm⁻¹.", "The forces are those of its calculated antiferromagnetic order at 0 K.", "The dispersion's lines are in the reciprocal axes of the conventional cell, and run from Γ up to the wave that doubles the primitive cell. A point with * is interpolated, which is least sure for the lowest branches, and can make a real mode imaginary, or an imaginary one real. At ζ = 0 the longitudinal modes have their shift for that direction. A mode with * that lies below the lowest calculated one may be the interpolation's own error. The moments make some equivalent directions unlike. Each line is only one of those, and its indices don't say which."]}, "run_times": {"this_property": ["Our DFT code, r²SCAN+U single point, 117 runs (spin-polarised): from 26 s (28 atoms, 72 k-points) to 1.9 min (56 atoms, 36 k-points) on 16 vCPUs (AMD EPYC), summing to 2.4 h.", "Our DFT code, PBEsol+U single point, 3 runs (28 atoms, spin-polarised): from 19 s (24 k-points) to 33 s (108 k-points) on 4 vCPUs, summing to 79 s.", "Our DFT code, PBEsol+U search for the lowest filling of the orbitals (28 atoms, 9 k-points, spin-polarised, light settings): 2.1 min on 4 vCPUs (Intel Xeon Platinum 8375C).", "Our DFT code, PBEsol+U relaxation (28 atoms, 24 k-points, spin-polarised, 5 steps): 1.9 min on 4 vCPUs (AMD EPYC 7571).", "Our DFT code, PBEsol+U single point with band energies, 3 runs (28 atoms, 108 k-points, spin-polarised): from 50 s (bands at 50 k-points) to 1.9 min (bands at 76 k-points) on 4 vCPUs (Intel Xeon), summing to 4.0 min.", "Our DFT code, PBEsol+U DFPT permittivity and Born charges with their ground state (28 atoms, 72 k-points, 288-point k-mesh for the field's response in a reduced basis, spin-polarised): 5.8 min on 32 vCPUs (AMD EPYC).", "phonopy, phonon spectrum and thermal properties from given force constants (14 atoms): 20 s on 4 vCPUs (Intel Xeon).", "phonopy, phonon spectrum and thermal properties from given force constants (14 atoms): 59 s on 1 vCPU (Intel Xeon).", "phonopy, phonon density of states from given force constants (14 atoms): 24 s on 1 vCPU (Intel Xeon).", "phonopy, phonon dispersion from given force constants (14 atoms): 1 s on 1 vCPU (Intel Xeon).", "Together these used 43 vCPU-hours."]}}